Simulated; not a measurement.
{"formula": "SmMg2Cu9", "space_group": "P6_3/mmc", "property": "optical response and colour of a metal", "method": {"name": "r²SCAN", "program": "our DFT code", "known_error": "In our tests on 21 metals, its reflectance near 633 nm missed the measured one by 4 percentage points in the median, but by 19 to 28 in copper, TiN and AuAl₂, and in an earlier test by 38 in VN."}, "notes": ["The spectrum is that of independent particles, without local fields or spin–orbit coupling. The free electrons' damping isn't calculated, but taken as 0.1 eV. The transitions between bands are smeared by 0.1 eV, and their lifetimes, which would smooth peaks and dips, are left out.", "A reflectance is a flat surface's at normal incidence, and the colour is that of its mirror reflection in daylight. They and ε are means over polarisations. The film is free-standing and has that mean ε, and the sunlight is AM1.5G. The sphere is far smaller than the wavelength, and a value for a range is a mean over photon energy.", "r²SCAN puts the filled d bands of Cu too high, so any transitions from them begin too low, in a true metal by some tenths of an eV. The 4f electrons of Sm are held in the core, so every transition from or to them is missing.", "The lowest plasmon is taken as the first energy at which ε₁ rises through zero with an ε₂ under 2, or under 5 if that zero is sharp. The strongest peak of energy loss can lie far higher. Over 8 eV ε₁ often grazes zero, so the plasmon can be many eV wide, and another zero could have counted. Its energy hasn't been tested against measurement.", "The remaining notes are on the crystal's structure and ground state.", "Sm is calculated as trivalent, with its 4f electrons held in the core, so their moment and levels are left out. Its PAW file is pslibrary's, regenerated with an added f projector that was set by agreement with VASP."], "values": {"unscreened_plasma_energy_of_free_electrons_eV": 4.15, "least_unscreened_plasma_energy_over_polarisations_eV": 3.4, "polarisation_of_plasmon_and_onset": "along c", "lowest_plasmon_eV": 9.51, "interband_onset_eV": null, "reflectance_percent": {"450 nm": 60, "550 nm": 64, "633 nm": 76, "650 nm": 78}, "permittivity_at_633_nm": {"ε1": -14, "ε2": 8.8}, "interband_ε2": {"0.5 eV": 174, "0.75 eV": 84, "1 eV": 46, "1.25 eV": 26, "1.5 eV": 15, "2 eV": 8.4, "3 eV": 8.3, "5 eV": 5.9}, "plasmonic_quality_−ε1/ε2_at_633_nm": 1.5, "colour_CIELAB": {"L*": 85, "a*": 6, "b*": 6, "C*": 9}, "sunlight_absorbed_by_an_opaque_piece_percent": 23, "daylight_through_a_10_nm_film_percent": 38, "width_of_hyperbolic_range_eV": 0.0, "absorption_of_a_small_sphere_in_water_um2_per_um3": {"400 to 700 nm": 22, "700 to 1350 nm": 2.2}, "mean_interband_ε2_from_800_to_2500_nm": 57}, "structure": {"cell": {"a": 4.986, "c": 16.039}, "sites": [["Sm", "2c", "1/3", "2/3", 0.25], ["Mg", "4f", "1/3", "2/3", 0.0316], ["Cu", "2a", 0, 0, 0], ["Cu", "2b", 0, 0, 0.25], ["Cu", "2d", "1/3", "2/3", 0.75], ["Cu", "12k", 0.1678, 0.3356, 0.623]], "relaxed_in": "r²SCAN", "starting_structure": "a calculated one from the Materials Project"}, "ground_state": {"method": "r²SCAN", "program": "our DFT code", "energy_above_hull_meV_per_atom": 0, "magnetic_order_without_4f_moments": "none"}, "notes_on_the_results": {"notes": ["The free electrons' plasma energy is 4.15 eV (3.4 across c and 5.3 along c). The plasmon is given for light polarised along c, where the crystal conducts best. With the transitions between bands, the lowest plasmon lies at 9.51 eV, where that polarisation's ε₁ rises through zero and ε₂, with the free electrons' part, is 1.7.", "Up to 8 eV, the mean ε₂ of the transitions between bands has a local peak of 6.5 at 4.8 eV. For light polarised along c, the ε₂ of the transitions between bands is already over 1 at 0.3 eV, the lowest energy that is looked at, so no onset is given. A clear window, in which it stays under 1 just above the plasmon, is looked for only where the plasmon lies under 5 eV.", "At 633 nm, depending on the polarisation, it reflects 74% across c and 81% along c, a contrast of 8 points by the unrounded values.", "The absorption of a small sphere of it in water has no strong, clear peak between 0.5 and 5 eV, but rises to 87 μm² per μm³ by 5 eV. The sphere's plasmon needs ε₁ near −3.5 and a small ε₂."]}, "run_times": {"this_property": ["Our DFT code, r²SCAN single point with independent-particle optics (24 atoms, 243 k-points, 320 bands, k·p interpolation between the k-points): 76 s on 16 vCPUs (AMD EPYC)."]}}